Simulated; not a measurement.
{"formula": "SnGeAsP", "space_group": "P3m1", "property": "band gap", "method": {"name": "HSE06, without phonons or spin–orbit coupling, but for the values that name the coupling", "program": "dft", "known_error": "In our tests on 27 semiconductors to which it gave under 1 eV, HSE06 missed the measured gap by 0.2 eV on average."}, "notes": ["HSE06's band edges were sought on its k-mesh, at points where the ground state's bands lie at or near their edges, and where its own levels pointed to a narrower gap. So a place that symmetry doesn't fix is usually taken from those bands, and is only rough.", "The change that spin–orbit coupling makes to the gap is from HSE06 made self-consistent with it.", "Coordinates of k are in the reciprocal axes of the conventional cell."], "caution": "The crystal's structure or ground state is in some doubt; see the notes after the results.", "structure": {"cell": {"a": 3.989, "c": 6.895}, "sites": [["Sn", "1a", 0, 0, 0], ["Ge", "1b", "1/3", "2/3", 0.489], ["As", "1c", "2/3", "1/3", 0.1819], ["P", "1a", 0, 0, 0.6364]], "relaxed_in": "r²SCAN+rVV10", "starting_structure": "a calculated one from the Alexandria database"}, "values": {"band_gap_eV": 0.12, "gap_type": "indirect", "valence_top_at": "near k = (0.07, 0.07, 0.49)", "conduction_bottom_at": "H", "least_direct_gap_eV": 0.84, "least_direct_gap_at": "H", "band_gap_with_spin_orbit_eV": 0.09, "least_direct_gap_with_spin_orbit_eV": 0.8}, "ground_state": {"method": "r²SCAN+rVV10", "program": "dft", "energy_above_hull_meV_per_atom": 105, "band_gap_eV": 0.0, "band_gap_with_spin_orbit_eV": 0.0, "magnetic_order": "none"}, "notes_on_the_results": {"notes": ["The remaining notes are on the crystal's structure and ground state.", "The ground state's bands, in r²SCAN+rVV10, touch or overlap only slightly, and that functional can close a real gap."]}, "run_times": {"this_property": ["HSE06 single point with band energies, 2 runs (4 atoms, 196 k-points): 19 s (bands at 4 k-points) and 21 s (bands at 6 k-points) on 16 vCPUs (AMD EPYC).", "HSE06+SOC single point with band energies, 2 runs (4 atoms, 196 k-points): 1.9 min (bands at 2 k-points) and 2.4 min (bands at 4 k-points) on 16 vCPUs (AMD EPYC).", "Together these used 79 vCPU-minutes."]}}